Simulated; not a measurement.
{"pair": "Ne–K", "atomic_numbers": [10, 19], "series": ["Short-range repulsion between Ne and another atom", "Short-range repulsion between K and another atom"], "about": "The energy of two neutral atoms as they're pushed together, over that of the separate atoms in the same method. It sets how an ion scatters and slows in plasma etching, sputtering and implantation. Each value is that of the lowest electronic state found with the nuclei at rest. A real collision can be too fast to stay in that state, and can eject electrons, and in a solid the neighbours change the last few eV.", "method": "All-electron calculations in PySCF, spin-unrestricted, with scalar relativity (spin-free X2C), Gaussian nuclei, density fitting and no spin–orbit coupling. The basis is Dyall's uncontracted all-electron triple-zeta one, to which we added even-tempered diffuse functions, and d and f functions in its gaps. It has no counterpoise correction. Of the functionals, r²SCAN is the main one, and only ωB97M-V has a term for dispersion.", "search": "At each distance r²SCAN searched the spins and the numbers of filled σ, π, δ and φ orbitals, in the like double-zeta basis, with real orbitals and the symmetry C2v. It moved one electron at a time, tried the neighbouring distances' configurations and orbitals, and tried opposite spins on the two atoms. The other methods ranked up to twelve of its configurations within 2 eV of its lowest, in that basis. Its own lowest few and each of theirs were then run in the triple-zeta basis, where each method gives its lowest. They all start from r²SCAN's orbitals, so they can miss a state that it puts higher or lacks, as where Hartree–Fock would part the two spins further, or slide into another of the same symmetry. No solution's stability was tested, so one may be a saddle point, and too high. For each free atom, up to eight within 2 eV were run in every method. A d-block atom was also run from every high-spin filling of its s and d orbitals, and of their hybrids. Under about 100 eV, Hartree–Fock then made a like search of its own for the pair, and gives the lower of its two results. MP2 and CCSD(T) weren't run on that search's states.", "correlated_methods": "CCSD(T) is unrestricted MP2 in the triple-zeta basis, plus the difference between CCSD(T) and MP2 in the double-zeta one, without its highest empty orbitals. For the pair it's the lowest over the configurations that are lowest in r²SCAN, ωB97M-V or MP2. A run with an amplitude over 0.6 has broken down, and isn't counted, for the pair or for an atom. CCSD(T) also needs the same Hartree–Fock determinant in both bases. So under 100 eV it isn't given where a jump in the difference between their MP2 correlation energies suggests otherwise, as at about 0.2% of points. MP2 and CCSD(T) correlate all 29 electrons.", "formulas": "ZBL, Kr–C and Molière aren't calculations of this pair. They're the general screened Coulomb formulas that simulators of sputtering and implantation use, with the last two on Firsov's screening length, as in SDTrimSP's manual (Mutzke et al., report IPP 2019-02).", "numerical_checks": "A sample of 89 pairs was searched again, about twice as widely. Atoms with open d shells are the hardest to search, and there is one such atom in 39 of those pairs, and two in 14. Of the sample's 1845 distances, the second search was over 0.05 eV lower at 5 (at worst by 0.08 eV, for Mg–La at 2.2 Å, or 4% of its energy of 2.11 eV), and the first at 4 (at worst by 0.12 eV, for Br–Zr at 2 Å, or 7.1% of its energy of -1.67 eV). At 24 test geometries of 12 pairs, a much finer grid, exact integrals on the same density, and dropping fewer nearly dependent functions each moved r²SCAN's repulsion by at most 0.004 eV, and at most 0.7%.", "lab_check": "This sort of pair hasn't been checked against measurements, which we have only for pairs of noble gases. Pairs of noble gases missed our check against 26 curves of 14 pairs, which were fitted to the scattering of fast beams between 1954 and 1974, and mostly come from one review (Leonas, Sov. Phys. Usp. 15, 266 (1973)). At the middles of those curves, from 0.4 to 78 eV, r²SCAN's closest approach is off by a mean 5.4% (the mark was 5%, the signed mean is +3.7% and the worst 13%), CCSD(T)'s by 5.4% and the ZBL formula's by 9.7%. In its changes between pairs, of a mean 0.61 Å, r²SCAN is off by 21% (the mark was a third), with the right sign in 219 of the 222 over 0.1 Å.", "free_atoms_in_r²SCAN": {"Ne": {"spin": 0, "highest_filled_level_eV": -13.97}, "K": {"spin": 1, "highest_filled_level_eV": -2.59}}, "energies_eV": [{"distance_Å": 0.125, "r²SCAN": 9671.2, "LDA": 9658.1, "PBE0": 9670.5, "ωB97M-V": 9673.9, "Hartree–Fock": 9683.3, "MP2": 9674.3, "CCSD(T)": 9675.6, "ZBL": 9254.6, "Kr–C": 9574.8, "Molière": 9160.7}, {"distance_Å": 0.15, "r²SCAN": 7105.0, "LDA": 7092.4, "PBE0": 7104.4, "ωB97M-V": 7107.7, "Hartree–Fock": 7116.7, "MP2": 7108.7, "CCSD(T)": 7109.7, "ZBL": 6744.4, "Kr–C": 7004.9, "Molière": 6711.7}, {"distance_Å": 0.2, "r²SCAN": 4147.0, "LDA": 4136.4, "PBE0": 4146.2, "ωB97M-V": 4149.0, "Hartree–Fock": 4155.5, "MP2": 4149.5, "CCSD(T)": 4150.1, "ZBL": 3933.7, "Kr–C": 4137.2, "Molière": 3981.5}, {"distance_Å": 0.25, "r²SCAN": 2602.4, "LDA": 2593.1, "PBE0": 2601.5, "ωB97M-V": 2603.7, "Hartree–Fock": 2608.6, "MP2": 2603.8, "CCSD(T)": 2604.2, "ZBL": 2488.7, "Kr–C": 2661.6, "Molière": 2587.0}, {"distance_Å": 0.3, "r²SCAN": 1739.8, "LDA": 1731.3, "PBE0": 1739.0, "ωB97M-V": 1740.9, "Hartree–Fock": 1745.8, "MP2": 1741.3, "CCSD(T)": 1741.5, "ZBL": 1662.1, "Kr–C": 1809.9, "Molière": 1789.4}, {"distance_Å": 0.35, "r²SCAN": 1231.1, "LDA": 1223.2, "PBE0": 1230.4, "ωB97M-V": 1232.2, "Hartree–Fock": 1236.4, "MP2": 1232.4, "CCSD(T)": 1232.8, "ZBL": 1155.1, "Kr–C": 1279.7, "Molière": 1295.0}, {"distance_Å": 0.4, "r²SCAN": 911.8, "LDA": 905.2, "PBE0": 911.1, "ωB97M-V": 912.9, "Hartree–Fock": 916.6, "MP2": 913.1, "CCSD(T)": 913.4, "ZBL": 828.1, "Kr–C": 931.4, "Molière": 969.2}, {"distance_Å": 0.45, "r²SCAN": 689.8, "LDA": 684.3, "PBE0": 689.4, "ωB97M-V": 690.9, "Hartree–Fock": 694.5, "MP2": 691.3, "CCSD(T)": 691.5, "ZBL": 608.7, "Kr–C": 693.6, "Molière": 744.0}, {"distance_Å": 0.5, "r²SCAN": 515.9, "LDA": 511.5, "PBE0": 515.5, "ωB97M-V": 516.6, "Hartree–Fock": 519.3, "MP2": 517.2, "CCSD(T)": 516.8, "ZBL": 456.8, "Kr–C": 526.1, "Molière": 582.4}, {"distance_Å": 0.6, "r²SCAN": 288.0, "LDA": 284.7, "PBE0": 287.6, "ωB97M-V": 288.4, "Hartree–Fock": 290.3, "MP2": 288.4, "CCSD(T)": 288.4, "ZBL": 270.3, "Kr–C": 316.5, "Molière": 372.0}, {"distance_Å": 0.7, "r²SCAN": 168.8, "LDA": 166.1, "PBE0": 168.5, "ωB97M-V": 169.1, "Hartree–Fock": 170.7, "MP2": 169.2, "CCSD(T)": 169.2, "ZBL": 168.4, "Kr–C": 199.6, "Molière": 247.0}, {"distance_Å": 0.8, "r²SCAN": 105.3, "LDA": 102.9, "PBE0": 105.0, "ωB97M-V": 105.5, "Hartree–Fock": 107.0, "MP2": 105.7, "CCSD(T)": 105.8, "ZBL": 108.9, "Kr–C": 130.5, "Molière": 168.2}, {"distance_Å": 0.9, "r²SCAN": 69.89, "LDA": 67.8, "PBE0": 69.62, "ωB97M-V": 70.0, "Hartree–Fock": 71.54, "MP2": 70.41, "CCSD(T)": 70.39, "ZBL": 72.6, "Kr–C": 87.88, "Molière": 116.7}, {"distance_Å": 1.0, "r²SCAN": 48.92, "LDA": 47.1, "PBE0": 48.69, "ωB97M-V": 48.99, "Hartree–Fock": 50.49, "MP2": 49.49, "CCSD(T)": 49.45, "ZBL": 49.53, "Kr–C": 60.58, "Molière": 82.05}, {"distance_Å": 1.1, "r²SCAN": 35.17, "LDA": 33.61, "PBE0": 35.01, "ωB97M-V": 35.28, "Hartree–Fock": 36.73, "MP2": 35.75, "CCSD(T)": 35.73, "ZBL": 34.45, "Kr–C": 42.56, "Molière": 58.3}, {"distance_Å": 1.2, "r²SCAN": 25.19, "LDA": 23.84, "PBE0": 25.08, "ωB97M-V": 25.34, "Hartree–Fock": 26.66, "MP2": 25.69, "CCSD(T)": 25.7, "ZBL": 24.36, "Kr–C": 30.36, "Molière": 41.79}, {"distance_Å": 1.3, "r²SCAN": 17.69, "LDA": 16.54, "PBE0": 17.62, "ωB97M-V": 17.84, "Hartree–Fock": 18.95, "MP2": 18.07, "CCSD(T)": 18.1, "ZBL": 17.48, "Kr–C": 21.93, "Molière": 30.16}, {"distance_Å": 1.4, "r²SCAN": 12.18, "LDA": 11.22, "PBE0": 12.13, "ωB97M-V": 12.32, "Hartree–Fock": 13.17, "MP2": 12.46, "CCSD(T)": 12.49, "ZBL": 12.7, "Kr–C": 16.0, "Molière": 21.9}, {"distance_Å": 1.5, "r²SCAN": 8.26, "LDA": 7.478, "PBE0": 8.235, "ωB97M-V": 8.375, "Hartree–Fock": 9.017, "MP2": 8.464, "CCSD(T)": 8.48, "ZBL": 9.345, "Kr–C": 11.78, "Molière": 15.99}, {"distance_Å": 1.6, "r²SCAN": 5.538, "LDA": 4.908, "PBE0": 5.534, "ωB97M-V": 5.635, "Hartree–Fock": 6.114, "MP2": 5.695, "CCSD(T)": 5.702, "ZBL": 6.95, "Kr–C": 8.727, "Molière": 11.72}, {"distance_Å": 1.8, "r²SCAN": 2.437, "LDA": 2.033, "PBE0": 2.461, "ωB97M-V": 2.505, "Hartree–Fock": 2.78, "MP2": 2.542, "CCSD(T)": 2.539, "ZBL": 3.962, "Kr–C": 4.871, "Molière": 6.373}, {"distance_Å": 2.0, "r²SCAN": 1.059, "LDA": 0.799, "PBE0": 1.093, "ωB97M-V": 1.107, "Hartree–Fock": 1.28, "MP2": 1.14, "CCSD(T)": 1.133, "ZBL": 2.341, "Kr–C": 2.764, "Molière": 3.508}, {"distance_Å": 2.2, "r²SCAN": 0.465, "LDA": 0.296, "PBE0": 0.499, "ωB97M-V": 0.501, "Hartree–Fock": 0.62, "MP2": 0.533, "CCSD(T)": 0.524, "ZBL": 1.427, "Kr–C": 1.589, "Molière": 1.951}, {"distance_Å": 2.4, "r²SCAN": 0.215, "LDA": 0.1, "PBE0": 0.243, "ωB97M-V": 0.243, "Hartree–Fock": 0.332, "MP2": 0.273, "CCSD(T)": 0.264, "ZBL": 0.893, "Kr–C": 0.922, "Molière": 1.094}, {"distance_Å": 2.6, "r²SCAN": 0.111, "LDA": 0.026, "PBE0": 0.131, "ωB97M-V": 0.134, "Hartree–Fock": 0.203, "MP2": 0.16, "CCSD(T)": 0.151, "ZBL": 0.571, "Kr–C": 0.539, "Molière": 0.617}, {"distance_Å": 2.8, "r²SCAN": 0.066, "LDA": -0.001, "PBE0": 0.078, "ωB97M-V": 0.085, "Hartree–Fock": 0.141, "MP2": 0.106, "CCSD(T)": 0.098, "ZBL": 0.372, "Kr–C": 0.317, "Molière": 0.351}, {"distance_Å": 3.0, "r²SCAN": 0.044, "LDA": -0.012, "PBE0": 0.05, "ωB97M-V": 0.06, "Hartree–Fock": 0.107, "MP2": 0.077, "CCSD(T)": 0.07, "ZBL": 0.246, "Kr–C": 0.188, "Molière": 0.2}], "closest_approach": {"about": "The turning point of a head-on collision with that energy in the centre-of-mass frame, by interpolating each method's energies.", "values": [{"energy_eV": 1, "distance_Å": {"r²SCAN": 2.014, "LDA": 1.953, "PBE0": 2.022, "ωB97M-V": 2.025, "Hartree–Fock": 2.066, "MP2": 2.034, "CCSD(T)": 2.032, "ZBL": 2.351, "Kr–C": 2.37, "Molière": 2.431}, "formulas'_errors_in_%_of_r²SCAN's_distance": {"ZBL": 16.7, "Kr–C": 17.7, "Molière": 20.7}, "of_the_methods_but_Hartree–Fock": {"spread_in_%_of_r²SCAN's_distance": 4.0, "against_ZBL": "all stop the atoms closer together"}}, {"energy_eV": 3, "distance_Å": {"r²SCAN": 1.75, "LDA": 1.713, "PBE0": 1.751, "ωB97M-V": 1.756, "Hartree–Fock": 1.78, "MP2": 1.759, "CCSD(T)": 1.759, "ZBL": 1.904, "Kr–C": 1.971, "Molière": 2.053}, "formulas'_errors_in_%_of_r²SCAN's_distance": {"ZBL": 8.8, "Kr–C": 12.6, "Molière": 17.3}, "of_the_methods_but_Hartree–Fock": {"spread_in_%_of_r²SCAN's_distance": 2.6, "against_ZBL": "all stop the atoms closer together"}}, {"energy_eV": 10, "distance_Å": {"r²SCAN": 1.451, "LDA": 1.429, "PBE0": 1.45, "ωB97M-V": 1.454, "Hartree–Fock": 1.473, "MP2": 1.457, "CCSD(T)": 1.458, "ZBL": 1.478, "Kr–C": 1.554, "Molière": 1.652}, "formulas'_errors_in_%_of_r²SCAN's_distance": {"ZBL": 1.8, "Kr–C": 7.1, "Molière": 13.8}, "of_the_methods_but_Hartree–Fock": {"spread_in_%_of_r²SCAN's_distance": 2.0, "against_ZBL": "all stop the atoms closer together"}}, {"energy_eV": 30, "distance_Å": {"r²SCAN": 1.148, "LDA": 1.133, "PBE0": 1.147, "ωB97M-V": 1.149, "Hartree–Fock": 1.164, "MP2": 1.154, "CCSD(T)": 1.154, "ZBL": 1.139, "Kr–C": 1.204, "Molière": 1.302}, "formulas'_errors_in_%_of_r²SCAN's_distance": {"ZBL": -0.8, "Kr–C": 4.8, "Molière": 13.4}, "of_the_methods_but_Hartree–Fock": {"spread_in_%_of_r²SCAN's_distance": 1.7, "against_ZBL": "they disagree on the sign"}}, {"energy_eV": 100, "distance_Å": {"r²SCAN": 0.812, "LDA": 0.806, "PBE0": 0.811, "ωB97M-V": 0.812, "Hartree–Fock": 0.816, "MP2": 0.813, "CCSD(T)": 0.813, "ZBL": 0.821, "Kr–C": 0.867, "Molière": 0.943}, "formulas'_errors_in_%_of_r²SCAN's_distance": {"ZBL": 1.1, "Kr–C": 6.8, "Molière": 16.2}, "of_the_methods_but_Hartree–Fock": {"spread_in_%_of_r²SCAN's_distance": 0.8, "against_ZBL": "all stop the atoms closer together"}}, {"energy_eV": 300, "distance_Å": {"r²SCAN": 0.593, "LDA": 0.591, "PBE0": 0.592, "ωB97M-V": 0.593, "Hartree–Fock": 0.594, "MP2": 0.593, "CCSD(T)": 0.593, "ZBL": 0.579, "Kr–C": 0.611, "Molière": 0.652}, "formulas'_errors_in_%_of_r²SCAN's_distance": {"ZBL": -2.3, "Kr–C": 3.1, "Molière": 9.9}, "of_the_methods_but_Hartree–Fock": {"spread_in_%_of_r²SCAN's_distance": 0.4, "against_ZBL": "all stop the atoms farther apart"}}, {"energy_eV": 1000, "distance_Å": {"r²SCAN": 0.3841, "LDA": 0.3829, "PBE0": 0.384, "ωB97M-V": 0.3843, "Hartree–Fock": 0.3849, "MP2": 0.3843, "CCSD(T)": 0.3844, "ZBL": 0.3712, "Kr–C": 0.3885, "Molière": 0.3944}, "formulas'_errors_in_%_of_r²SCAN's_distance": {"ZBL": -3.4, "Kr–C": 1.1, "Molière": 2.7}, "of_the_methods_but_Hartree–Fock": {"spread_in_%_of_r²SCAN's_distance": 0.4, "against_ZBL": "all stop the atoms farther apart"}}, {"energy_eV": 3000, "distance_Å": {"r²SCAN": 0.2339, "LDA": 0.2336, "PBE0": 0.2339, "ωB97M-V": 0.234, "Hartree–Fock": 0.2342, "MP2": 0.234, "CCSD(T)": 0.234, "ZBL": 0.2287, "Kr–C": 0.2357, "Molière": 0.2319}, "formulas'_errors_in_%_of_r²SCAN's_distance": {"ZBL": -2.2, "Kr–C": 0.7, "Molière": -0.9}, "of_the_methods_but_Hartree–Fock": {"spread_in_%_of_r²SCAN's_distance": 0.2, "against_ZBL": "all stop the atoms farther apart"}}]}, "momentum_transfer_cross_section": {"about": "The classical scattering integral of 1 − cos θ over the impact area, at that energy in the centre-of-mass frame, by our own quadrature. A calculated curve counts only where it's positive, so the pair's attraction is left out. The nuclear stopping is the energy that the moving atom loses to one at rest, integrated over the impact area, and so is that area times half its loss in a head-on collision. It's for the elements' mean masses, and leaves out electronic stopping.", "values": [{"energy_eV": 100, "area_Å²": {"r²SCAN": 2.61, "LDA": 2.56, "PBE0": 2.6, "ωB97M-V": 2.61, "Hartree–Fock": 2.65, "MP2": 2.62, "CCSD(T)": 2.62, "ZBL": 2.62, "Kr–C": 2.93, "Molière": 3.47}, "formulas'_errors_in_%_of_r²SCAN's_area": {"ZBL": 0.4, "Kr–C": 12.2, "Molière": 33.1}, "nuclear_stopping": {"Ne on K": {"energy_in_the_laboratory_eV": 152, "eV_Å²": {"r²SCAN": 178.0, "ZBL": 178.0}}, "K on Ne": {"energy_in_the_laboratory_eV": 294, "eV_Å²": {"r²SCAN": 344.0, "ZBL": 345.0}}}}, {"energy_eV": 300, "area_Å²": {"r²SCAN": 1.38, "LDA": 1.37, "PBE0": 1.38, "ωB97M-V": 1.38, "Hartree–Fock": 1.39, "MP2": 1.38, "CCSD(T)": 1.38, "ZBL": 1.36, "Kr–C": 1.52, "Molière": 1.77}, "formulas'_errors_in_%_of_r²SCAN's_area": {"ZBL": -1.1, "Kr–C": 10.3, "Molière": 28.8}, "nuclear_stopping": {"Ne on K": {"energy_in_the_laboratory_eV": 455, "eV_Å²": {"r²SCAN": 281.0, "ZBL": 278.0}}, "K on Ne": {"energy_in_the_laboratory_eV": 881, "eV_Å²": {"r²SCAN": 545.0, "ZBL": 539.0}}}}, {"energy_eV": 1000, "area_Å²": {"r²SCAN": 0.642, "LDA": 0.639, "PBE0": 0.642, "ωB97M-V": 0.643, "Hartree–Fock": 0.645, "MP2": 0.643, "CCSD(T)": 0.643, "ZBL": 0.593, "Kr–C": 0.656, "Molière": 0.71}, "formulas'_errors_in_%_of_r²SCAN's_area": {"ZBL": -7.7, "Kr–C": 2.1, "Molière": 10.5}, "nuclear_stopping": {"Ne on K": {"energy_in_the_laboratory_eV": 1516, "eV_Å²": {"r²SCAN": 437.0, "ZBL": 404.0}}, "K on Ne": {"energy_in_the_laboratory_eV": 2938, "eV_Å²": {"r²SCAN": 847.0, "ZBL": 782.0}}}}, {"energy_eV": 3000, "area_Å²": {"r²SCAN": 0.257, "LDA": 0.256, "PBE0": 0.257, "ωB97M-V": 0.257, "Hartree–Fock": 0.258, "MP2": 0.257, "CCSD(T)": 0.257, "ZBL": 0.244, "Kr–C": 0.264, "Molière": 0.264}, "formulas'_errors_in_%_of_r²SCAN's_area": {"ZBL": -5.1, "Kr–C": 2.6, "Molière": 2.6}, "nuclear_stopping": {"Ne on K": {"energy_in_the_laboratory_eV": 4548, "eV_Å²": {"r²SCAN": 525.0, "ZBL": 498.0}}, "K on Ne": {"energy_in_the_laboratory_eV": 8813, "eV_Å²": {"r²SCAN": 1020.0, "ZBL": 966.0}}}}]}, "electronic_states": {"about": "In r²SCAN. The screening is the energy as a share of the bare nuclei's repulsion. The spin is the excess of electrons with one spin over those with the other, or 2S. Where S² is well over S(S + 1), the determinant mixes several spin states, and its spin needn't be the true ground state's. Other methods' spins are given where their lowest configuration's differs. A dipole is positive if the second atom's end is. The next configuration's energy is over the lowest's, and is given only where one that was run lies within 1 eV. It has to differ in its numbers of σ, π, δ or φ electrons, or of doubly filled orbitals.", "values": [{"distance_Å": 0.125, "screening": 0.442, "electrons": "14 σ, 12 π, 3 δ", "spin": 1, "S²": 0.75, "highest_filled_level_eV": -3.92, "dipole_D": 4.99, "next_configuration_eV": 0.56, "starts_tried": 10}, {"distance_Å": 0.15, "screening": 0.39, "electrons": "14 σ, 12 π, 3 δ", "spin": 1, "S²": 0.75, "highest_filled_level_eV": -4.2, "dipole_D": 4.8, "next_configuration_eV": 0.92, "starts_tried": 9}, {"distance_Å": 0.2, "screening": 0.303, "electrons": "14 σ, 12 π, 3 δ", "spin": 1, "S²": 0.75, "highest_filled_level_eV": -4.51, "dipole_D": 4.65, "next_configuration_eV": 0.84, "starts_tried": 7}, {"distance_Å": 0.25, "screening": 0.238, "electrons": "14 σ, 12 π, 3 δ", "spin": 1, "S²": 0.75, "highest_filled_level_eV": -4.55, "dipole_D": 4.38, "next_configuration_eV": 0.66, "starts_tried": 7}, {"distance_Å": 0.3, "screening": 0.191, "electrons": "14 σ, 12 π, 3 δ", "spin": 1, "S²": 0.79, "highest_filled_level_eV": -4.68, "dipole_D": 2.46, "starts_tried": 17}, {"distance_Å": 0.35, "screening": 0.157, "electrons": "14 σ, 12 π, 3 δ", "spin": 1, "S²": 0.8, "highest_filled_level_eV": -3.31, "dipole_D": -0.11, "spin_in_other_methods": {"Hartree–Fock": 3}, "next_configuration_eV": 0.33, "starts_tried": 17}, {"distance_Å": 0.4, "screening": 0.133, "electrons": "15 σ, 12 π, 2 δ", "spin": 3, "S²": 3.75, "highest_filled_level_eV": -4.48, "dipole_D": 0.31, "starts_tried": 16}, {"distance_Å": 0.45, "screening": 0.113, "electrons": "15 σ, 12 π, 2 δ", "spin": 3, "S²": 3.76, "highest_filled_level_eV": -4.01, "dipole_D": 0.24, "starts_tried": 19}, {"distance_Å": 0.5, "screening": 0.0943, "electrons": "16 σ, 12 π, 1 δ", "spin": 1, "S²": 0.97, "highest_filled_level_eV": -4.06, "dipole_D": 1.01, "next_configuration_eV": 0.63, "starts_tried": 14}, {"distance_Å": 0.6, "screening": 0.0632, "electrons": "17 σ, 12 π", "spin": 1, "S²": 0.76, "highest_filled_level_eV": -3.28, "dipole_D": 1.33, "next_configuration_eV": 0.64, "starts_tried": 14}, {"distance_Å": 0.7, "screening": 0.0432, "electrons": "17 σ, 12 π", "spin": 1, "S²": 0.75, "highest_filled_level_eV": -2.94, "dipole_D": 1.75, "next_configuration_eV": 0.97, "starts_tried": 9}, {"distance_Å": 0.8, "screening": 0.0308, "electrons": "17 σ, 12 π", "spin": 1, "S²": 0.75, "highest_filled_level_eV": -2.7, "dipole_D": 1.97, "next_configuration_eV": 0.82, "starts_tried": 8}, {"distance_Å": 0.9, "screening": 0.023, "electrons": "17 σ, 12 π", "spin": 1, "S²": 0.75, "highest_filled_level_eV": -2.6, "dipole_D": 1.52, "next_configuration_eV": 0.81, "starts_tried": 8}, {"distance_Å": 1.0, "screening": 0.0179, "electrons": "17 σ, 12 π", "spin": 1, "S²": 0.75, "highest_filled_level_eV": -2.57, "dipole_D": 0.8, "next_configuration_eV": 0.91, "starts_tried": 8}, {"distance_Å": 1.1, "screening": 0.0141, "electrons": "17 σ, 12 π", "spin": 1, "S²": 0.75, "highest_filled_level_eV": -2.55, "dipole_D": 0.29, "starts_tried": 8}, {"distance_Å": 1.2, "screening": 0.011, "electrons": "17 σ, 12 π", "spin": 1, "S²": 0.75, "highest_filled_level_eV": -2.5, "dipole_D": 0.08, "starts_tried": 8}, {"distance_Å": 1.3, "screening": 0.00841, "electrons": "17 σ, 12 π", "spin": 1, "S²": 0.75, "highest_filled_level_eV": -2.46, "dipole_D": -0.09, "starts_tried": 8}, {"distance_Å": 1.4, "screening": 0.00623, "electrons": "17 σ, 12 π", "spin": 1, "S²": 0.75, "highest_filled_level_eV": -2.43, "dipole_D": -0.28, "starts_tried": 8}, {"distance_Å": 1.5, "screening": 0.00453, "electrons": "17 σ, 12 π", "spin": 1, "S²": 0.75, "highest_filled_level_eV": -2.42, "dipole_D": -0.5, "starts_tried": 8}, {"distance_Å": 1.6, "screening": 0.00324, "electrons": "17 σ, 12 π", "spin": 1, "S²": 0.75, "highest_filled_level_eV": -2.42, "dipole_D": -0.73, "starts_tried": 8}, {"distance_Å": 1.8, "screening": 0.0016, "electrons": "17 σ, 12 π", "spin": 1, "S²": 0.75, "highest_filled_level_eV": -2.42, "dipole_D": -1.11, "starts_tried": 8}, {"distance_Å": 2.0, "screening": 0.000774, "electrons": "17 σ, 12 π", "spin": 1, "S²": 0.75, "highest_filled_level_eV": -2.43, "dipole_D": -1.37, "starts_tried": 8}, {"distance_Å": 2.2, "screening": 0.000374, "electrons": "17 σ, 12 π", "spin": 1, "S²": 0.75, "highest_filled_level_eV": -2.44, "dipole_D": -1.49, "starts_tried": 8}, {"distance_Å": 2.4, "screening": 0.000189, "electrons": "17 σ, 12 π", "spin": 1, "S²": 0.75, "highest_filled_level_eV": -2.45, "dipole_D": -1.5, "starts_tried": 8}, {"distance_Å": 2.6, "screening": 0.000105, "electrons": "17 σ, 12 π", "spin": 1, "S²": 0.75, "highest_filled_level_eV": -2.47, "dipole_D": -1.41, "starts_tried": 8}, {"distance_Å": 2.8, "screening": 6.73e-05, "electrons": "17 σ, 12 π", "spin": 1, "S²": 0.75, "highest_filled_level_eV": -2.49, "dipole_D": -1.27, "starts_tried": 8}, {"distance_Å": 3.0, "screening": 4.87e-05, "electrons": "17 σ, 12 π", "spin": 1, "S²": 0.75, "highest_filled_level_eV": -2.51, "dipole_D": -1.12, "starts_tried": 8}]}, "convergence_with_the_basis": [{"distance_Å": 0.25, "r²SCAN_eV": {"double_zeta": 2620.8, "triple_zeta": 2602.4, "quadruple_zeta": 2601.2}, "triple_over_quadruple_in_%": 0.0}, {"distance_Å": 0.6, "r²SCAN_eV": {"double_zeta": 291.3, "triple_zeta": 288.0, "quadruple_zeta": 287.8}, "triple_over_quadruple_in_%": 0.1}, {"distance_Å": 1.2, "r²SCAN_eV": {"double_zeta": 25.74, "triple_zeta": 25.19, "quadruple_zeta": 25.15}, "triple_over_quadruple_in_%": 0.2}, {"distance_Å": 1.8, "r²SCAN_eV": {"double_zeta": 2.476, "triple_zeta": 2.437, "quadruple_zeta": 2.433}, "triple_over_quadruple_in_%": 0.2}], "against_VASP": {"about": "How close VASP's PAW files can come. These are other runs than those above: r²SCAN without spin and with Fermi smearing of 0.3 eV, for the pair and its atoms, so that both codes treat spin and occupations alike. The values are free energies. VASP had its PBE-made files, a cubic box of 11 Å and the stated cutoff. Its error is against PySCF with all electrons, and includes those of its frozen cores, its overlapping spheres, its cutoff and its box, and that of PySCF's basis. The box's reached 3.5% in tests with Cs, at 3 eV. VASP's error is given as a percentage only where the all-electron repulsion is over 3 eV. A null is a run that didn't converge or finish, as VASP's may not where its spheres overlap far.", "values": [{"distance_Å": 0.7, "all_electrons_eV": 168.9, "VASP_eV": {"Ne and K_pv at 400 eV": 294.3, "Ne and K_sv at 400 eV": 237.9, "Ne_GW and K_sv_GW at 900 eV": 225.2}, "error_in_%": {"Ne and K_pv at 400 eV": 74.3, "Ne and K_sv at 400 eV": 40.9, "Ne_GW and K_sv_GW at 900 eV": 33.3}}, {"distance_Å": 0.8, "all_electrons_eV": 105.3, "VASP_eV": {"Ne and K_pv at 400 eV": 204.9, "Ne and K_sv at 400 eV": 154.5, "Ne_GW and K_sv_GW at 900 eV": 140.3}, "error_in_%": {"Ne and K_pv at 400 eV": 94.7, "Ne and K_sv at 400 eV": 46.8, "Ne_GW and K_sv_GW at 900 eV": 33.3}}, {"distance_Å": 0.9, "all_electrons_eV": 69.86, "VASP_eV": {"Ne and K_pv at 400 eV": 144.7, "Ne and K_sv at 400 eV": 103.6, "Ne_GW and K_sv_GW at 900 eV": 88.97}, "error_in_%": {"Ne and K_pv at 400 eV": 107.1, "Ne and K_sv at 400 eV": 48.3, "Ne_GW and K_sv_GW at 900 eV": 27.4}}, {"distance_Å": 1.0, "all_electrons_eV": 48.87, "VASP_eV": {"Ne and K_pv at 400 eV": 102.2, "Ne and K_sv at 400 eV": 70.8, "Ne_GW and K_sv_GW at 900 eV": 58.06}, "error_in_%": {"Ne and K_pv at 400 eV": 109.2, "Ne and K_sv at 400 eV": 44.9, "Ne_GW and K_sv_GW at 900 eV": 18.8}}, {"distance_Å": 1.1, "all_electrons_eV": 35.13, "VASP_eV": {"Ne and K_pv at 400 eV": 71.14, "Ne and K_sv at 400 eV": 48.33, "Ne_GW and K_sv_GW at 900 eV": 38.95}, "error_in_%": {"Ne and K_pv at 400 eV": 102.5, "Ne and K_sv at 400 eV": 37.6, "Ne_GW and K_sv_GW at 900 eV": 10.9}}, {"distance_Å": 1.2, "all_electrons_eV": 25.16, "VASP_eV": {"Ne and K_pv at 400 eV": 48.33, "Ne and K_sv at 400 eV": 32.27, "Ne_GW and K_sv_GW at 900 eV": 26.51}, "error_in_%": {"Ne and K_pv at 400 eV": 92.1, "Ne and K_sv at 400 eV": 28.3, "Ne_GW and K_sv_GW at 900 eV": 5.4}}, {"distance_Å": 1.3, "all_electrons_eV": 17.66, "VASP_eV": {"Ne and K_pv at 400 eV": 31.99, "Ne and K_sv at 400 eV": 21.13, "Ne_GW and K_sv_GW at 900 eV": 18.07}, "error_in_%": {"Ne and K_pv at 400 eV": 81.1, "Ne and K_sv at 400 eV": 19.6, "Ne_GW and K_sv_GW at 900 eV": 2.3}}, {"distance_Å": 1.4, "all_electrons_eV": 12.15, "VASP_eV": {"Ne and K_pv at 400 eV": 20.68, "Ne and K_sv at 400 eV": 13.77, "Ne_GW and K_sv_GW at 900 eV": 12.24}, "error_in_%": {"Ne and K_pv at 400 eV": 70.2, "Ne and K_sv at 400 eV": 13.3, "Ne_GW and K_sv_GW at 900 eV": 0.7}}, {"distance_Å": 1.5, "all_electrons_eV": 8.231, "VASP_eV": {"Ne and K_pv at 400 eV": 13.15, "Ne and K_sv at 400 eV": 9.003, "Ne_GW and K_sv_GW at 900 eV": 8.221}, "error_in_%": {"Ne and K_pv at 400 eV": 59.8, "Ne and K_sv at 400 eV": 9.4, "Ne_GW and K_sv_GW at 900 eV": -0.1}}, {"distance_Å": 1.6, "all_electrons_eV": 5.51, "VASP_eV": {"Ne and K_pv at 400 eV": 8.289, "Ne and K_sv at 400 eV": 5.901, "Ne_GW and K_sv_GW at 900 eV": 5.483}, "error_in_%": {"Ne and K_pv at 400 eV": 50.5, "Ne and K_sv at 400 eV": 7.1, "Ne_GW and K_sv_GW at 900 eV": -0.5}}, {"distance_Å": 1.8, "all_electrons_eV": 2.41, "VASP_eV": {"Ne and K_pv at 400 eV": 3.286, "Ne and K_sv at 400 eV": 2.519, "Ne_GW and K_sv_GW at 900 eV": 2.385}}]}, "run_times": ["a free atom's levels in PySCF, in r²SCAN and then Hartree–Fock, to choose its frozen core, 2 runs (1 atoms): 2 to 3 s each on 16 vCPUs (AMD EPYC).", "all-electron runs of a free atom in PySCF: a search of its configurations in r²SCAN, and then LDA, PBE0, ωB97M-V, Hartree–Fock, MP2 and CCSD(T), 2 runs (1 atoms): 5 to 16 s each on 16 vCPUs (AMD EPYC).", "all-electron runs of the pair at each distance in PySCF: a search of its configurations in r²SCAN, and then LDA, PBE0, ωB97M-V, Hartree–Fock, MP2 and CCSD(T) (2 atoms): 1,355 s on 16 vCPUs (AMD EPYC).", "a search of the pair's configurations, in all-electron Hartree–Fock in PySCF (2 atoms): 44 s on 16 vCPUs (AMD EPYC).", "all-electron r²SCAN single points without spin in PySCF, of the pair and its atoms (2 atoms): 29 s on 16 vCPUs (AMD EPYC)."]}